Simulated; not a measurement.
{"formula": "Cu2MgSiTe4", "space_group": "I-42m", "property": "point defect", "of": {"defect": "N on Te's site"}, "method": {"name": "r²SCAN+rVV10 supercell at one k-point, searched from several starting structures in PBEsol, corrected for its size, and set against HSE06's band edges", "program": "VASP 6.6.1, with our DFT code for the band edges and the permittivity, and pydefect 0.10.1 for the correction", "known_error": "Twenty-four acceptors' levels were 0.26 eV from measured ones on average, and mostly too deep; formation energies were 0.5 eV off for Schottky and Frenkel pairs, nearly all in halides, and a like calculation of neutral oxygen vacancies was 0.8 eV off."}, "notes": ["Charges from +1 to −1 were calculated, in a supercell of 48 atoms whose images lie 11.3 Å apart. There, at one mean-value k-point, away from Γ, VASP relaxed eight defect structures with PBEsol, and then, with r²SCAN+rVV10, the best at each charge that the defect held. A relaxation stops, often at its first step in the second functional, once it is predicted to gain under 4 meV more in the first or 8 meV in the second, and that gain is counted. One that runs out of steps may have up to 50 meV left. The size correction (after Kumagai and Oba) uses a static permittivity of 10.5 to 11.1 by axis.", "Only the nearest neighbours are listed, so longer bonds may be left out.", "The remaining notes are on the crystal's structure and ground state.", "r²SCAN+rVV10 puts Cu's and Ag's filled d levels too high, so such a compound's gap is typically 0.6 to 1.1 eV too narrow, and can close.", "With spin–orbit coupling a gap in r²SCAN+rVV10 is usually too narrow, so it needn't be nearer the real one than the gap without."], "caution": "Some of these results are doubtful; see the notes after them.", "values": {"stable_charges": null, "transition_levels": null, "formation_energy_with_fermi_level_at_valence_band_top_eV": null, "formation_energy_with_fermi_level_in_mid_gap_eV": null}, "structure": {"cell": {"a": 6.11, "c": 11.741}, "sites": [["Cu", "4d", 0, 0.5, 0.25], ["Mg", "2a", 0, 0, 0], ["Si", "2b", 0, 0, 0.5], ["Te", "8i", 0.232, 0.232, 0.3667]], "relaxed_in": "r²SCAN+rVV10", "starting_structure": "a calculated one, made by putting other elements into a structure from the Materials Project or the Crystallography Open Database and relaxing it with the learned potential PET-OMat"}, "ground_state": {"method": "r²SCAN+rVV10", "program": "our DFT code", "energy_above_hull_meV_per_atom": 25, "magnetic_order": "none"}, "notes_on_the_results": {"notes": ["The band edges are HSE06's, by our DFT code, 1.6 eV apart. Aligned by the mean electrostatic potential, HSE06's valence-band top lies 0.45 eV below r²SCAN+rVV10's, and its conduction-band bottom 0.08 eV above r²SCAN+rVV10's, whose gap is 1.02 eV with the supercell's settings. These values leave out spin–orbit coupling, which narrows the ground state's gap by 0.15 eV. Unless it is said below, a deep level stays put while those edges move, so its depth changes by that edge's shift.", "The defect's levels aren't settled, since at a charge of +1 the whole cell rearranged. Started from the same rearrangement, the perfect supercell gains nothing that matters in PBEsol, so the rearrangement is the defect's own, and reaches too far for this cell.", "The study goes on without counting those runs of the defect, so none of the numbers below is settled. That leaves no calculated state at a charge of +1, though one there may be stable. It may lie far lower, so any formation energy below may be far too high, and any charge beyond those that were calculated is a guess. As the Fermi level rises through the gap, the defect's charge goes from 0 to −1. (0/−1) is shallow: no deeper state of its hole was found, and a hydrogen-like model with a calculated band mass of 0.58 free-electron masses binds it by roughly 0.069 eV.", "At a charge of −1, it has 1 Si at 1.71 Å, 2 Cu at 1.99 Å and 1 Mg at 2.06 Å, where Te had 1 Si at 2.54 Å, 2 Cu at 2.56 Å and 1 Mg at 2.80 Å, and lies 0.4 Å off the site, and 2 Cu atoms have moved 0.8 Å towards the defect's site.", "Formation energy, not settled: 2.80 eV with the Fermi level in mid-gap (3.52 eV at the valence-band top and 2.02 eV at the conduction-band bottom), under the conditions of growth that favour the defect most, with chemical potentials, counted from the elements at 0 K, of −2.33 eV for N and −0.15 eV for Te, in equilibrium with solid Cu₄Si from our own calculations, solid Si₂Te₃ from our own calculations, solid Cu₃SiTe₄ from Alexandria and solid Si₃N₄ from the Materials Project. These energies put the crystal 25 meV per atom above its competing phases of other formulas, which is within the functional's error, so it is taken as level with them, which narrows the chemical potentials' range or fixes them.", "At a charge of +1 at least one starting structure didn't settle, or rearranged the whole cell, and is left out."]}, "run_times": {"this_property": ["Our DFT code, r²SCAN single point, 2 runs (8 atoms): 13 s (75 k-points) and 15 s (200 k-points) on 4 vCPUs (Intel Xeon).", "Our DFT code, r²SCAN single point with band energies, 3 runs (8 atoms): from 6 s (75 k-points, bands at 14 k-points) to 10 s (75 k-points, bands at 49 k-points) on 4 vCPUs, summing to 24 s.", "Our DFT code, HSE06 single point with band energies (8 atoms, 75 k-points, bands at 4 k-points): 74 s on 16 vCPUs (AMD EPYC).", "Our DFT code, r²SCAN DFPT Γ-point phonons, permittivity and Born charges with their ground state (8 atoms, 5×5×5 k-mesh, further k-points of its own for the field's response): 60 s on 16 vCPUs (AMD EPYC).", "pydefect, finite-size charge corrections, 7 runs: 2 to 3 s each on 4 vCPUs (AMD EPYC), summing to 18 s.", "Its runs, timed or not, include those on the perfect crystal, and any on an element, but not those behind its hull of competing phases."]}}